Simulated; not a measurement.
{"formula": "Hf(SeO4)2", "space_group": "P-3m1", "property": "electronic permittivity and Born charges", "method": {"name": "HSE06 perturbation theory, with the ions held, on the structure from r²SCAN+rVV10", "program": "dft", "known_error": "In our tests of HSE06 on 19 crystals without moments, the electronic permittivity was typically 2% from the measured one, and at worst 35% too low."}, "notes": ["The indices and the reflectance, at normal incidence, hold well below the gap and above the vibrations, and the polarisability is by Clausius and Mossotti's relation. A single permittivity is a mean over directions, and the single index and the reflectance follow from the mean electronic permittivity. The principal indices are listed lowest first, and the birefringence is their spread.", "Tensors have x along a and y in the plane of a and b, and a Born tensor is that of the atom at its site's listed position, with a row for each direction of the field. An element's sites are numbered in the structure's order.", "The values leave out spin–orbit coupling.", "The remaining notes are on the crystal's structure and ground state.", "The gap in r²SCAN+rVV10 is typically 20 to 30% too narrow, by our tests."], "caution": "Some of these results are doubtful; see the notes after them.", "values": {"electronic_permittivity": 3.0, "refractive_index": 1.73, "principal_refractive_indices": [1.691, 1.752, 1.752], "birefringence": 0.061, "reflectance_below_the_gap": 0.072, "electronic_polarisability_Å3_per_formula_unit": 15.2, "electronic_permittivity_tensor": [[3.07, 0, 0], [0, 3.07, 0], [0, 0, 2.86]], "born_charges_e": [{"site": "Hf", "mean": 6.21, "tensor": [[6.63, 0, 0], [0, 6.63, 0], [0, 0, 5.35]]}, {"site": "Se", "mean": 4.27, "tensor": [[4.53, 0, 0], [0, 4.53, 0], [0, 0, 3.74]]}, {"site": "O1", "mean": -1.14, "tensor": [[-0.99, 0, 0], [0, -0.99, 0], [0, 0, -1.42]]}, {"site": "O2", "mean": -2.08, "tensor": [[-2.9, 1.07, -1.29], [1.07, -1.67, 0.75], [-0.93, 0.54, -1.66]]}]}, "structure": {"cell": {"a": 5.508, "c": 6.041}, "sites": [["Hf", "1a", 0, 0, 0], ["Se", "2d", "1/3", "2/3", 0.3022], ["O", "2d", "1/3", "2/3", 0.5655], ["O", "6i", 0.1741, 0.8259, 0.1965]], "relaxed_in": "r²SCAN+rVV10", "starting_structure": "a calculated one from the Alexandria database"}, "ground_state": {"method": "r²SCAN+rVV10", "program": "dft", "energy_above_hull_meV_per_atom": 31, "magnetic_order": "none"}, "notes_on_the_results": {"notes": ["The structure's stability wasn't tested in HSE06. In r²SCAN+rVV10 a vibration at Γ is imaginary, at 50i cm⁻¹."]}, "run_times": {"this_property": ["HSE06 single point (11 atoms, 18 k-points): 8 s on 16 vCPUs (Intel Xeon).", "HSE06 DFPT permittivity and Born charges with their ground state (11 atoms, 18 k-points, further k-points of its own for the field's response): 80 s on 16 vCPUs (Intel Xeon).", "Together these used 23 vCPU-minutes."]}}